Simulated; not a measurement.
{"formula": "Rb3Na2CuP2", "space_group": "P6_3/mmc", "property": "effective masses", "method": {"name": "r²SCAN+rVV10 without spin–orbit coupling or phonons, as the bare bands' conductivity masses, averaged over each edge's carriers at 300 K", "program": "The DFT code and BoltzTraP2 26.3.1", "known_error": "In our tests against HSE06 with spin–orbit coupling, r²SCAN's mean masses were 8% off for the electrons of 12 semiconductors and 13% off for the holes of nine, which were mostly too light."}, "notes": ["A carrier's mass is the harmonic mean over directions.", "The distance to the next band is the least at one k-point, among the states within 0.1 eV of the edge.", "Spin–orbit coupling splits a degenerate valence top, and can make the holes' density-of-states mass lighter."], "caution": "The crystal's structure or ground state is in some doubt; see the notes after the results.", "structure": {"cell": {"a": 5.338, "c": 18.992}, "sites": [["Rb", "2c", "1/3", "2/3", 0.25], ["Rb", "4f", "1/3", "2/3", 0.0504], ["Na", "4e", 0, 0, 0.1501], ["Cu", "2d", "1/3", "2/3", 0.75], ["P", "4f", "1/3", "2/3", 0.6339]], "relaxed_in": "r²SCAN+rVV10", "starting_structure": "a calculated one, made by putting other elements into a structure from the Materials Project or the Crystallography Open Database and relaxing it with the learned potential PET-OMat"}, "values": {"electron_mass_mₑ": 0.28, "electron_masses_by_direction_mₑ": {"in the ab plane": 0.29, "along c": 0.27}, "electron_density_of_states_mass_mₑ": 0.28, "effective_density_of_conduction_states_at_300_K_per_cm3": 3.7e+18, "conduction_bottom_at": "Γ", "distance_to_the_next_conduction_band_eV": 0.54, "hole_mass_mₑ": 2.4, "hole_masses_by_direction_mₑ": {"in the ab plane": 3.5, "along c": 1.4}, "hole_density_of_states_mass_mₑ": 4.2, "effective_density_of_valence_states_at_300_K_per_cm3": 2.2e+20, "valence_top_at": "Γ", "distance_to_the_next_valence_band_eV": 0.0}, "ground_state": {"method": "r²SCAN+rVV10", "program": "dft", "energy_above_hull_meV_per_atom": 18, "magnetic_order": "none"}, "notes_on_the_results": {"notes": ["Two bands meet at the valence top, to within 5 meV.", "The remaining notes are on the crystal's structure and ground state.", "At its size, the gap in r²SCAN+rVV10 is typically 20 to 40% too narrow, by our tests, and can be under half the real one."]}, "run_times": {"this_property": ["r²SCAN+rVV10 single point with band energies, 5 runs (16 atoms, 72 k-points): from 13 s (bands at 20 k-points) to 26 s (bands at 320 k-points) on 16 vCPUs, summing to 1.7 min.", "r²SCAN+rVV10 single point with band energies, 2 runs (16 atoms, 72 k-points): 24 s (bands at 10 k-points) and 24 s (bands at 1 k-point) on 4 vCPUs (Intel Xeon).", "BoltzTraP2, band interpolation and Boltzmann transport (16 atoms, 6 bands, 130 irreducible k-points): 18 s on 4 vCPUs (AMD EPYC).", "Together these used 32 vCPU-minutes."]}}